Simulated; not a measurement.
{"formula": "Ca2SiO4", "space_group": "I4/mmm", "property": "point defect", "of": {"defect": "interstitial H"}, "method": {"name": "r²SCAN supercell at one k-point, searched from several starting structures in PBEsol, corrected for its size, and set against HSE06's band edges", "program": "VASP 6.6.1, with our DFT code for the band edges and the permittivity, and pydefect 0.10.1 for the correction", "known_error": "Hydrogen's levels were 0.07 eV from measured ones on average in eight semiconductors, though in wide gaps it came out deep where a shallow state is also seen; formation energies were 0.5 eV off for Schottky and Frenkel pairs, nearly all in halides, and a like calculation of neutral oxygen vacancies was 0.8 eV off."}, "notes": ["Charges from +1 to −1 were calculated, in a supercell of 63 atoms whose images lie 9.5 Å apart. There, at one mean-value k-point, away from Γ, VASP relaxed twelve defect structures with PBEsol, and then, with r²SCAN, the best at each charge that the defect held. A relaxation stops, often at its first step in the second functional, once it is predicted to gain under 4 meV more in the first or 8 meV in the second, and that gain is counted. One that runs out of steps may have up to 50 meV left. The size correction (after Kumagai and Oba) uses a static permittivity of 11.7 to 16.3 by axis.", "Only its likeliest places were calculated, so a lower one may have been missed. Only the nearest neighbours are listed, so longer bonds may be left out. HSE06 often makes so wide a gap too narrow, by a few tenths of an eV or, in the widest, by over 2 eV, so levels may lie further from one edge or both than is given, and one just inside the true gap may be missed. The edges' error also passes into the formation energies of charged states, and of those with a shallow or localised carrier.", "The remaining notes are on the crystal's structure and ground state.", "The gap in r²SCAN is typically 20 to 30% too narrow, by our tests."], "values": {"host_band_gap_eV": 6.13, "stable_charges": [1, -1], "transition_levels": [{"charges": "+1/-1", "above_valence_band_eV": 3.46, "below_conduction_band_eV": 2.66}], "formation_energy_with_fermi_level_at_valence_band_top_eV": {"+1": -0.76, "0": 3.47, "-1": 6.16}, "formation_energy_with_fermi_level_in_mid_gap_eV": 2.3, "growth_for_these_energies": {"favours_the_defect": "most", "chemical_potentials_from_elements_at_0_K_eV": {"H": -0.71}, "in_equilibrium_with": ["H₂ gas at 1000 K and 1 bar"]}}, "structure": {"cell": {"a": 3.567, "c": 11.637}, "sites": [["Ca", "4e", 0, 0, 0.3538], ["Si", "2a", 0, 0, 0], ["O", "4c", 0, 0.5, 0], ["O", "4e", 0, 0, 0.1553]], "relaxed_in": "r²SCAN", "starting_structure": "a calculated one from the Materials Project"}, "ground_state": {"method": "r²SCAN", "program": "our DFT code", "energy_above_hull_meV_per_atom": 153, "magnetic_order": "none"}, "notes_on_the_results": {"notes": ["Aligned by the mean electrostatic potential, HSE06's valence-band top lies 0.80 eV below r²SCAN's, and its conduction-band bottom 0.41 eV above r²SCAN's, whose gap is 4.92 eV with the supercell's settings. Unless it is said below, a deep level stays put while those edges move, so its depth changes by that edge's shift.", "The level (+1/−1) takes more than one electron at once (negative U), and there the charge 0 lies 0.77 eV higher.", "At a charge of +1, it has 1 O at 0.97 Å. At a charge of −1, it has 4 Ca at 2.08 Å and 4 O at 2.32 Å.", "H₂ is taken as no richer than at 1000 K and 1 bar, and all else is at 0 K. Steam and hydrogen's other gaseous compounds are counted only as solids at 0 K, so in a crystal that hydrogen reduces easily the true formation energy is higher. With the Fermi level less than 0.76 eV above the valence-band top its energy is below zero, so it would form until it had pushed the Fermi level back.", "The remaining notes are on the crystal's structure and ground state.", "The crystal lies 153 meV per atom above another structure of this formula, a measured one (COD 9014595) in space group Pnma."]}, "run_times": {"this_property": ["Our DFT code, r²SCAN single point (7 atoms, 147 k-points): 5 s on 4 vCPUs (AMD EPYC).", "Our DFT code, HSE06 single point with band energies (7 atoms, 64 k-points, bands at 2 k-points): 86 s on 16 vCPUs (AMD EPYC).", "Our DFT code, r²SCAN single point with band energies (7 atoms, 243 k-points, bands at 4 k-points): 5 s on 4 vCPUs (AMD EPYC).", "Our DFT code, r²SCAN DFPT Γ-point phonons, permittivity and Born charges with their ground state (7 atoms, 147 k-points, further k-points of its own for the field's response): 17 s on 4 vCPUs (AMD EPYC).", "pydefect, finite-size charge corrections, 12 runs: 2 to 3 s each on 4 vCPUs (AMD EPYC), summing to 26 s.", "Its runs, timed or not, include those on the perfect crystal, and any on an element, but not those behind its hull of competing phases."]}}